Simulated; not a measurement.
{"formula": "Rb4CdV5O15Cl", "space_group": "P4", "property": "elastic stiffness", "method": {"name": "r²SCAN, from the stresses under strains of about 1% with the atoms relaxed, at 0 K", "program": "dft", "known_error": "In our tests of r²SCAN on semiconductors and insulators without moments, the bulk modulus was typically 6% from the measured one (167 crystals), and the shear modulus 4%, mostly too high (57)."}, "notes": ["The constants are the independent ones, in Voigt's notation, with x along a and y in the plane of a and b.", "The first three moduli are a polycrystal's, as Hill's means of Reuss's and Voigt's bounds, and they give the sound speeds and the Debye temperature. The hydrostatic bulk modulus is a single crystal's, in the limit of zero pressure. The minimum conductivity is Cahill's estimate of what vibrations alone would carry in the same solid fully disordered, at high temperature, and isn't the crystal's.", "An elastically stable crystal can still have unstable vibrations.", "The remaining notes are on the crystal's structure and ground state.", "In our tests on thirteen oxides of pentavalent V, the gap in r²SCAN was from 13% narrower than the measured one to 30% wider, and more often wider."], "caution": "Some of these results are doubtful; see the notes after them.", "values": {"bulk_modulus_GPa": 39.1, "shear_modulus_GPa": 19.8, "young_modulus_GPa": 50.7, "poisson_ratio": 0.28, "elastically_stable": true, "elastic_constants_GPa": {"C11": 106, "C12": 49.8, "C13": 25.0, "C33": 29.5, "C44": 16.0, "C66": 29.5, "C16": 1.2}, "density_g_per_cm3": 3.51, "hydrostatic_bulk_modulus_GPa": 29.1, "bulk_modulus_bounds_GPa": [29.1, 49.1], "shear_modulus_bounds_GPa": [17.7, 21.8], "universal_anisotropy_index": 1.8, "bulk_over_shear_modulus": 1.98, "young_moduli_along_x_y_z_GPa": [75.4, 75.4, 21.5], "linear_compressibilities_along_x_y_z_per_TPa": [1.34, 1.34, 31.6], "longitudinal_sound_speed_km_per_s": 4.32, "transverse_sound_speed_km_per_s": 2.37, "mean_sound_speed_km_per_s": 2.65, "debye_temperature_K": 301, "minimum_lattice_thermal_conductivity_W_per_m_K": 0.74}, "structure": {"cell": {"a": 9.14, "c": 5.579}, "sites": [["Rb", "4d", 0.164, 0.325, 0], ["Cd", "1a", 0, 0, 0.5659], ["V", "1b", 0.5, 0.5, 0.5464], ["V", "4d", 0.1426, 0.6175, 0.5212], ["O", "1b", 0.5, 0.5, 0.2626], ["O", "2c", 0, 0.5, 0.6338], ["O", "4d", 0.1135, 0.7865, 0.624], ["O", "4d", 0.1415, 0.6155, 0.2285], ["O", "4d", 0.3097, 0.5529, 0.6354], ["Cl", "1a", 0, 0, 0.1016]], "relaxed_in": "r²SCAN", "starting_structure": "a measured one from the Crystallography Open Database"}, "ground_state": {"method": "r²SCAN", "program": "dft", "energy_above_hull_meV_per_atom": 0, "magnetic_order": "none"}, "notes_on_the_results": {"notes": ["The crystal is so anisotropic that its polycrystal's bulk modulus, and what follows from that, is only a rough guide."]}, "run_times": {"this_property": ["r²SCAN relaxation in a fixed cell for the elastic constants, 5 runs (26 atoms, 54 k-points): from 22 s (5 steps) to 81 s (7 steps) on 16 vCPUs (AMD EPYC), summing to 4.2 min."]}}